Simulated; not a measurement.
{"formula": "C8H6N6O5", "space_group": "P-1", "property": "band gap under pressure", "method": {"name": "r²SCAN+rVV10, from cells of slightly less and more volume with the shape and atoms relaxed, at 0 K", "program": "dft", "known_error": "In our tests of r²SCAN on nine mostly stiff crystals without moments, the gap's dE/d ln V was on average 1.0 eV from the measured one and its dE/dP 7 meV per GPa, though a soft crystal's error per GPa can be many times that."}, "notes": ["The remaining notes are on the crystal's structure and ground state.", "In a crystal of molecules, the gap in r²SCAN+rVV10 was typically 35 to 45% narrower than by G₀W₀ in our tests."], "caution": "Some of these results are doubtful; see the notes after them.", "structure": {"cell": {"a": 6.81, "b": 8.408, "c": 10.165, "alpha": 84.6, "beta": 74.84, "gamma": 62.98}, "sites": [["C", "2i", 0.1449, 0.1446, 0.1828], ["C", "2i", 0.1536, 0.5549, 0.7209], ["C", "2i", 0.178, 0.0398, 0.2988], ["C", "2i", 0.1998, 0.0705, 0.0546], ["C", "2i", 0.2601, 0.1878, 0.4484], ["C", "2i", 0.2631, 0.8549, 0.2791], ["C", "2i", 0.2813, 0.887, 0.0428], ["C", "2i", 0.3111, 0.777, 0.1533], ["H", "2i", 0.1687, 0.1554, 0.9677], ["H", "2i", 0.209, 0.2145, 0.5577], ["H", "2i", 0.234, 0.3112, 0.3939], ["H", "2i", 0.2659, 0.597, 0.6473], ["H", "2i", 0.3746, 0.6344, 0.1416], ["H", "2i", 0.4369, 0.0898, 0.4171], ["O", "2i", 0.1167, 0.1144, 0.4223], ["O", "2i", 0.288, 0.5981, 0.3893], ["O", "2i", 0.3226, 0.9054, 0.8108], ["O", "2i", 0.3676, 0.7752, 0.4829], ["O", "2i", 0.3554, 0.6548, 0.9048], ["N", "2i", -0.0008, 0.4059, 0.8488], ["N", "2i", 0.0454, 0.3324, 0.1981], ["N", "2i", 0.1401, 0.43, 0.1177], ["N", "2i", 0.1841, 0.3908, 0.7492], ["N", "2i", 0.3086, 0.735, 0.3929], ["N", "2i", 0.3249, 0.8094, 0.9097]], "relaxed_in": "r²SCAN+rVV10", "starting_structure": "a measured one from the Crystallography Open Database"}, "values": {"gap_slope_with_pressure_meV_per_GPa": null, "gap_slope_with_log_volume_eV": null, "least_direct_gap_slope_with_log_volume_eV": null, "hydrostatic_bulk_modulus_GPa": null}, "ground_state": {"method": "r²SCAN+rVV10", "program": "dft", "energy_above_hull_meV_per_atom": 567, "band_gap_eV": 2.83, "magnetic_order": "none"}, "notes_on_the_results": {"notes": ["Under pressure the structure rearranges, with atoms moving by up to 0.17 Å, so the numbers that follow may be far off, and don't count as results. With 2% less and more volume (steps of 0.02 in ln V), and the shape and atoms relaxed, the pressure changes by +0.24 and −0.26 GPa, which is a bulk modulus of 12.3 GPa. Each 1% of volume changes a by 0.22%, b by −0.10% and c by 0.62%, and the angles too. The r²SCAN+rVV10 gap changes by −38 meV when squeezed and by +35 meV when stretched, so dE/d ln V is 1.85 eV and dE/dP is −149.6 meV per GPa. The least direct gap changes by −35 meV when squeezed and by +31 meV when stretched, so its dE/d ln V is 1.65 eV and its dE/dP is −134.0 meV per GPa.", "The remaining notes are on the crystal's structure and ground state.", "Its volume ends 6% smaller than in the measured structure from which it began. The calculation leaves out thermal and zero-point expansion."]}, "run_times": {"this_property": ["r²SCAN+rVV10 relaxation in a fixed cell, 11 runs (50 atoms, 90 k-points): from 44 s (1 step) to 7.3 min (11 steps) on 16 vCPUs (Intel Xeon), summing to 26 min.", "r²SCAN+rVV10 single point with band energies, 3 runs (50 atoms, 24 k-points, bands at 50 k-points): 18 to 25 s each on 16 vCPUs (Intel Xeon), summing to 66 s.", "Together these used 7.2 vCPU-hours."]}}